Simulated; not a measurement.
{"formula": "C11H15NO4", "space_group": "P2_1", "property": "relaxed structure and formation energy", "method": {"name": "r²SCAN+rVV10", "program": "dft", "known_error": "On molecular and organic crystals with hydrogen in our tests, none with a Hubbard U, it put 14 formation energies 0.1 eV per atom below their measured enthalpies, and made volumes 5% too small, on average. Its competing phases and elements may have used any of our builds. Put on one zero, their energies agreed within 0.13 meV per atom in nine of ten, but about one magnetic run in fifty ended in another state."}, "notes": ["The hull is built from a list of measured and predicted phases of these elements, in the same method. Most of those were relaxed by a learned potential and then loosely by DFT, which in a few left the potential's cell as it was.", "The formation energy leaves out zero-point energy, which matters with so much hydrogen, and in our tests those of compounds rich in N–H bonds lay 0.06 to 0.19 eV per atom below their measured enthalpies.", "The cohesive energy is relative to free atoms, and not to free molecules.", "An organic compound can lie far above the hull and still keep, since its bonds change only over high barriers.", "The groups are judged by their atoms' distances, and leave out bonds to metals.", "A label such as C1 counts that element's sites, in the structure's order.", "The formation energy is relative to graphite, H₂ molecules, O₂ molecules and N₂ molecules.", "Our list of phases has no other structure of this formula, so none was compared.", "In a crystal of molecules, the gap in r²SCAN+rVV10 was typically 35 to 45% narrower than by G₀W₀ in our tests."], "structure": {"cell": {"a": 6.641, "b": 7.67, "c": 10.57, "beta": 98.99}, "sites": [["C", "2a", 0.0221, -0.0018, 0.057], ["C", "2a", 0.0624, 0.5959, 0.739], ["C", "2a", 0.108, 0.5, 0.8525], ["C", "2a", 0.1192, 0.195, 0.281], ["C", "2a", 0.2033, 0.0935, 0.0799], ["C", "2a", 0.2015, 0.5928, 0.6408], ["C", "2a", 0.2517, 0.1911, 0.1906], ["C", "2a", 0.2959, 0.6942, 0.2683], ["C", "2a", 0.3083, 0.0529, 0.7269], ["C", "2a", 0.4079, 0.6916, 0.1544], ["C", "2a", 0.4099, 0.0441, 0.6085], ["H", "2a", 0.0159, 0.4221, 0.0299], ["H", "2a", 0.0496, 0.2788, 0.4349], ["H", "2a", 0.2005, 0.5788, 0.2709], ["H", "2a", 0.2029, 0.8112, 0.2683], ["H", "2a", 0.2086, 0.9407, 0.7301], ["H", "2a", 0.2491, 0.4268, 0.8683], ["H", "2a", 0.2173, 0.1728, 0.7259], ["H", "2a", 0.307, 0.0907, 0.0102], ["H", "2a", 0.2997, 0.6784, 0.0662], ["H", "2a", 0.2993, 0.0526, 0.5211], ["H", "2a", 0.3592, 0.6858, 0.4641], ["H", "2a", 0.3909, 0.2665, 0.2074], ["H", "2a", 0.4924, 0.8137, 0.1512], ["H", "2a", 0.4728, 0.3093, 0.6051], ["H", "2a", 0.4996, 0.9253, 0.6076], ["O", "2a", 0.1682, 0.2948, 0.3863], ["O", "2a", 0.1561, 0.6958, 0.5445], ["O", "2a", 0.3536, 0.4952, 0.6552], ["O", "2a", 0.4566, 0.0465, 0.8398], ["N", "2a", 0.4459, 0.6931, 0.3892]], "relaxed_in": "r²SCAN+rVV10", "before_relaxation": {"source": "a measured one from the Crystallography Open Database", "space_group": "P2_1", "cell": {"a": 6.734, "b": 7.827, "c": 10.782, "beta": 96.44}, "sites": [["C", "2a", 0.021, 0, 0.0618], ["C", "2a", 0.0667, 0.5956, 0.7387], ["C", "2a", 0.1093, 0.5026, 0.8482], ["C", "2a", 0.1122, 0.1892, 0.2773], ["C", "2a", 0.1967, 0.0889, 0.0812], ["C", "2a", 0.2067, 0.5945, 0.6409], ["C", "2a", 0.2436, 0.1827, 0.1878], ["C", "2a", 0.2955, 0.6922, 0.269], ["C", "2a", 0.3174, 0.0541, 0.7308], ["C", "2a", 0.4055, 0.6839, 0.1564], ["C", "2a", 0.418, 0.0541, 0.613], ["H", "2a", 0.011, 0.437, 0.0131], ["H", "2a", 0.062, 0.2794, 0.426], ["H", "2a", 0.209, 0.5903, 0.2718], ["H", "2a", 0.2095, 0.795, 0.2646], ["H", "2a", 0.2239, 0.9564, 0.7295], ["H", "2a", 0.2304, 0.4396, 0.8614], ["H", "2a", 0.2394, 0.1607, 0.7354], ["H", "2a", 0.2876, 0.0854, 0.0199], ["H", "2a", 0.3085, 0.6744, 0.0806], ["H", "2a", 0.3166, 0.0651, 0.5395], ["H", "2a", 0.364, 0.6854, 0.4484], ["H", "2a", 0.3665, 0.2433, 0.2001], ["H", "2a", 0.4826, 0.7907, 0.15], ["H", "2a", 0.489, 0.2964, 0.615], ["H", "2a", 0.4907, 0.9453, 0.6057], ["O", "2a", 0.1625, 0.286, 0.3806], ["O", "2a", 0.1669, 0.6978, 0.5497], ["O", "2a", 0.3519, 0.497, 0.6512], ["O", "2a", 0.4619, 0.0418, 0.8375], ["N", "2a", 0.4409, 0.6989, 0.3832]]}}, "values": {"formation_energy_eV_per_atom": -0.34, "energy_above_hull_meV_per_atom": 163, "cohesive_energy_eV_per_atom": 4.73, "band_gap_eV": 3.66, "gap_is_direct": false, "least_direct_gap_eV": 3.68, "density_g_per_cm3": 1.41, "volume_Å3_per_atom": 8.58, "magnetic_order": "none", "covalent_groups_of_non_metals_per_formula_unit": {"C7H5O3": 1, "C4H10NO": 1}, "dimensions_of_bonding": 0, "is_polar": true, "nearest_neighbours_Å": {"H–O": 1.01, "H–N": 1.04, "C–H": 1.08, "C–O": 1.25, "C–C": 1.38}, "neighbours": {"C1, C3, C5 and C7": "1 H at 1.08 Å and 2 C at 1.38 to 1.40 Å (C–C–C 119 to 121°)", "C2": "3 C (1 at 1.40, 1 at 1.41 and 1 at 1.49 Å)", "C4": "1 O at 1.35 Å and 2 C at 1.40 and 1.41 Å", "C6": "2 O at 1.25 and 1.29 Å (123° apart) and 1 C at 1.49 Å", "C8 and C11": "2 H at 1.09 Å (110° apart), 1 N at 1.49 Å and 1 C at 1.51 Å (N–C–C 109 to 110°)", "C9 and C10": "2 H at 1.09 to 1.10 Å (109° apart), 1 O at 1.42 to 1.43 Å and 1 C at 1.51 Å (O–C–C 111°)", "H1, H3, H4, H5, H6, H7, H8, H9, H10, H12, H13 and H15": "1 C at 1.08 to 1.10 Å", "H2": "1 O at 1.01 Å, facing 1 O at 1.55 Å (O–H···O 153°)", "H11": "1 N at 1.05 Å, facing 1 O at 1.70 Å (N–H···O 161°)", "H14": "1 N at 1.04 Å, facing 1 O at 1.75 Å (N–H···O 159°)", "O1": "1 H at 1.01 Å and 1 C at 1.35 Å", "O2 and O3": "1 C at 1.25 to 1.29 Å", "O4": "2 C at 1.42 and 1.43 Å (111° apart)", "N": "2 H at 1.04 and 1.05 Å (110° apart) and 2 C at 1.49 Å (C–N–C 111°)"}, "lowest_mixture_of_other_formulas": [{"formula": "C", "share_of_atoms": 0.323}, {"formula": "H2O", "space_group": "R-3", "share_of_atoms": 0.29, "formation_energy_eV_per_atom": -1.067, "structure_is_from": "the Materials Project"}, {"formula": "NH3·H2O", "space_group": "Pbca", "share_of_atoms": 0.226, "formation_energy_eV_per_atom": -0.675}, {"formula": "CH4", "space_group": "I-43m", "share_of_atoms": 0.161, "formation_energy_eV_per_atom": -0.258, "structure_is_from": "the Materials Project"}], "energy_above_that_mixture_meV_per_atom": 163}, "measured": ["Measured at 200 K: a = 6.734 Å, b = 7.827 Å, c = 10.782 Å and β = 96.44° (Smith and Lynch, Acta Crystallographica C, 2016; COD 2020391). The relaxed volume is 5.8% smaller. In the measured cell, the relaxed fractional coordinates put every atom but H within 0.11 Å of its measured place, and every H within 0.25 Å. A measured place of H is often rough, above all where it was found with X-rays, which hardly see H and put it too near the atom that it is bonded to."], "notes_on_the_results": {"notes": ["DFT reaches this structure both by itself and after a learned potential has taken the relaxation's first steps. No distortion of lower symmetry was looked for, except any that an order of spins or orbitals brings, so the crystal may be unstable against one.", "Its volume ends 6% smaller than in the measured structure from which it began. The calculation leaves out thermal and zero-point expansion.", "The strongest bonds, judged by their lengths, form separate C₄H₁₀ON and C₇H₅O₃ groups, and the shortest contact between those is H–O at 1.70 Å. Between atoms other than H it is O–N at 2.72 Å.", "No moments survive from a start with parallel spins.", "The band gap is indirect, from the zone-boundary point k = (0.5, 0, −0.5) to the zone-boundary point k = (0.5, 0, 0). The least direct gap lies at the zone-boundary point k = (0.5, 0, 0). Here k is in the reciprocal axes of the conventional cell."]}, "run_times": {"relaxation_and_ground_state": ["The learned potential PET-MAD, first guess at the structure, which DFT may not use (62 atoms): 48 s on 4 vCPUs (AMD EPYC).", "r²SCAN+rVV10 single point, 2 runs (62 atoms, spin-polarised): 15 s (18 k-points) and 23 s (24 k-points) on 16 vCPUs (AMD EPYC).", "r²SCAN+rVV10 relaxation, 4 runs (62 atoms): from 16 s (24 k-points, 2 steps) to 45 s (18 k-points, 15 steps) on 16 vCPUs (AMD EPYC), summing to 1.8 min.", "r²SCAN+rVV10 single point with band energies, 2 runs (62 atoms, 24 k-points): 25 s (bands at 33 k-points) and 28 s (bands at 56 k-points) on 16 vCPUs (AMD EPYC).", "Together these used 57 vCPU-minutes."]}}